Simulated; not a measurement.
{"step": "IrF* → Ir* + F*", "covered_by": "F*, 6 in the cell, or 5.5 a nm²", "face": "Ir(211)", "about": "Part of a network of reactions for the thermal atomic layer deposition of Ir on itself. The slab was cut from the crystal at rev-vdW-DF2's lattice (a = 3.859 Å), and is 8.5 Å thick, with its lowest 50% of atoms held. It has (111) terraces three atoms wide, between (100) steps. In rev-vdW-DF2's tests of this slab with Cl, CO and an adatom, a finer k-mesh than the energies' moved an energy of adsorption by up to 0.008 eV (0.4%), a wider cell (where the site was the same) by 0.009 eV (0.5%), and more held layers by 0.02 eV (1.2%), where the percentages are of those energies' mean size.", "method": "Plane-wave PAW DFT in our DFT code. rev-vdW-DF2 made the structures and vibrations, from starts that learned potentials proposed, and r²SCAN+rVV10, optB88-vdW and RPBE are single points on those structures. optB88-vdW is close kin to rev-vdW-DF2, so their agreement shows little. RPBE has no dispersion, so it binds large fragments too weakly, to the slab and to each other. A star marks what is adsorbed. Energies are electronic, with no zero-point energy unless they say so. PET-MAD ran with D3 dispersion. The slab is Ir72, with its lowest 36 atoms held, in a cell of 1.09 nm² by 25 Å, with a dipole correction. Its k-mesh is 2×2 shifted for structures and 3×3 shifted for energies, which are extrapolated from a Gaussian smearing of 0.2 eV. Each energy had a search for lower electronic states. rev-vdW-DF2's also tested for a magnet, and the other methods have spin only where it found one. In a bond or a structure the slab's atoms are marked (s) and the layer's (l), and z is from the slab's highest atom under the layer alone. Atoms count as bonded within 1.22 times the sum of their covalent radii plus 0.1 Å, and hollows of different stacking aren't told apart. Wavenumbers are with the slab held still, so by the reduced mass the stretch of a bond to one of its atoms is too low, by up to about half where that atom is much the lighter. The layer is held still too, so the stretch of a heavy atom's bond to one of its light atoms can be several times too low. The layer's copies are spectators, and whatever the equation names is added to them. Every structure has that same count, which stay whole on the slab but are arranged anew, and its energy is taken against the layer alone, as its own search arranged it, which needn't be the lowest way. What is added can squeeze the spectators into the rest of a small cell, which can cost more than on a wide face at this coverage. Only a metal atom that is added, bare or in a complex, may bond to spectators, and not if one of its ligands is their like. Any other bond to one counts as another species, and so as another step. Whether such a layer would form, or last at a process's temperature, isn't tested here. Each reactant and product is at its lowest found, in a cell of its own with the whole layer.", "the_layer_alone_in_rev-vdW-DF2": {"copies_by_their_bonds": {"F to 1 Ir": 6}}, "search": "The learned potential PET-MAD began 18 scans and 40 guesses with the bonds half made, tried tops in 112 further arrangements of the spectators, and refined the lowest. DFT tried 3 of its lowest paths, and a lower one may exist. Moves between sites, of the spectators too, are taken to be faster than the step.", "known_errors": ["Against 15 barriers of small molecules on Ru, Rh, Ir and NiAl, derived from measurements (three are those of functionals that match molecular beams, one of them RPBE), the mean absolute error was 0.41 eV (46% of the mean size) in rev-vdW-DF2, 0.50 (55%) in r²SCAN+rVV10, 0.35 (39%) in optB88-vdW and 0.16 (18%) in RPBE. On average rev-vdW-DF2 put the 7 from the gas 0.56 eV (77%) too low, the 5 splittings on the surface 0.29 eV (31%) too low and the 3 recombinations 0.28 eV (22%) too high. In rev-vdW-DF2, 29 differences between them of over 0.2 eV (0.87 on average) were 58% off, and 86% had the right sign. So rev-vdW-DF2 missed our pass mark (0.2 eV and 25%, with differences under 50% off and 85% right in sign). RPBE met it. Trends between faces are barely tested. No measured case had a halogen, a precursor or a large ligand, or was on Mo or a silicide.", "In all 26 whole reactions that were checked against tabulated enthalpies (of metal halides, carbonyls and RuO₄), all four methods put the way from the gaseous precursor to the film too far uphill, by a mean 1.6 to 1.9 eV a molecule (47% to 57% of the mean size). Their spread doesn't show this error, and how it's shared among the steps is unknown.", "That check is of clean faces. Among spectators only two values were checked, water's binding among O on Ru and CO's barrier to burning among O on Rh (with 0.44 of a layer, against the measured 0.5), and the mean absolute error was 0.18 eV (20% of the mean size) in rev-vdW-DF2, 0.33 (37%) in r²SCAN+rVV10, 0.18 (21%) in optB88-vdW and 0.27 (30%) in RPBE. These are too few for a pass.", "A lower arrangement may exist. A fragment that is no step's reactant has seldom had such a start.", "Of 161 random states and tops on covered faces, a search twice as long from another seed found one lower by over 0.1 eV for 29 (18%), by 1.12 eV at most, and only a higher one for 25. It found one for 1 of the 2 that had none.", "In 14 random cases with no spin in the narrower cells, VASP's r²SCAN+rVV10 gave the saddles' heights over their two ends within 0.008 eV of this program's on average (1.0% of their mean size), and 0.04 eV at worst."], "outcome": "The top is a saddle that was converged on DFT's forces, with a negative curvature along its mode. DFT relaxations from its two sides gave the structures before and after it. Those could stop at 0.05 eV/Å, so either may be a shelf and no true minimum.", "top_above_the_reactants_eV": {"covered": {"rev-vdW-DF2": 1.62, "r²SCAN+rVV10": 1.2, "optB88-vdW": 1.54, "RPBE": 2.12, "range": "0.92 eV, 57% of their mean size (0.42 eV without RPBE)"}, "clean": {"rev-vdW-DF2": 0.82, "r²SCAN+rVV10": 0.81, "optB88-vdW": 0.8, "RPBE": 0.88}}, "rise_of_the_top_from_the_clean_face_eV": {"rev-vdW-DF2": 1.59, "r²SCAN+rVV10": 1.2, "optB88-vdW": 1.51, "RPBE": 2.11, "range": "0.91 eV, 57% of their mean size (0.39 eV without RPBE)", "signs": "agree"}, "rates": {"about": "By transition-state theory, at kT/h over the highest in free energy of the top and the two sides, with no tunnelling, diffusion or count of equivalent paths. Where two fragments meet, a constant is per site, and is to be multiplied by both coverages. The adsorbate's atoms vibrate harmonically on a rigid slab, with imaginary modes and those under 50 cm⁻¹ raised to that, which understates the entropy of what is loosely bound. They leave out the layer's own vibrations and the entropy of its arrangements. The products apart have no energy here, so no rise to them is counted.", "°C": [200, 300, 400], "forward": {"rev-vdW-DF2_zero_point_change_to_the_top_eV": -0.01, "rev-vdW-DF2_prefactor_over_the_top_at_300_°C_per_s": "9.6e+11", "log10_rate_constant_per_s": {"rev-vdW-DF2": [-5.1, -2.1, 0.0], "r²SCAN+rVV10": [-0.7, 1.5, 3.1], "optB88-vdW": [-4.3, -1.4, 0.6], "RPBE": [-10.4, -6.5, -3.8], "range": [9.7, 8.0, 6.9], "range_without_RPBE": [4.4, 3.6, 3.1]}}}, "in_rev-vdW-DF2": {"apart": {"IrF*": "Ir to 5 Ir", "F*": "F to 1 Ir"}, "along_the_path": {"before": {"eV_against_the_top_on_the_structures_mesh": -1.1, "parting_Ir1–F2_Å": 1.88, "bonded": "Ir to 5 Ir"}, "top": {"eV_against_the_top_on_the_structures_mesh": 0.0, "parting_Ir1–F2_Å": 4.8, "bonded": "Ir to 5 Ir; F to 1 Ir"}, "after": {"eV_against_the_top_on_the_structures_mesh": -0.16, "parting_Ir1–F2_Å": 5.63, "bonded": "Ir to 5 Ir; F to 1 Ir"}}, "at_the_top": {"bonds_to_the_slab_Å": {"Ir1–Ir(s)": [2.54, 2.55, 2.62, 2.64, 2.66], "F2–Ir(s)": [2.09]}, "bader_charge_e": -0.53, "bader_charges_e": {"Ir1": 0.04, "F2": -0.57}, "work_function_eV": {"the_layer_alone": 7.31, "with_it": 6.56}, "wavenumbers_cm-1": "60i 109 113 125 155 394", "to_the_nearest_spectators_Å": ["Ir1–F(l) 3.52", "F2–F(l) 3.59", "Ir1–F(l) 3.59"], "structure_Å": "Ir1 0.00 0.00 0.67; F2 -2.12 4.29 1.00; Ir(s) -1.03 0.93 -1.46; Ir(s) 1.15 -0.82 -1.45; Ir(s) 1.44 1.73 -0.75; Ir(s) -0.33 -2.51 0.00; Ir(s) -2.41 -0.85 -0.01; Ir(s) -2.77 5.18 -0.77; F(l) 0.75 -3.29 1.66; F(l) 1.16 5.69 1.40; F(l) -3.45 0.00 1.66"}}, "notes": ["Ir* is bonded to a spectator, which the reactant and the top weren't allowed to be. So the two sides aren't alike, and no energy or rate is taken from the products."], "run_times": ["a search for a fragment's layers with the learned potential PET-MAD (98 atoms): 3,313 s on 16 vCPUs (AMD EPYC).", "anneals by molecular dynamics, and relaxations with a learned potential, and not DFT (78 atoms): 125 s on one shared H100.", "relaxations with a learned potential, and not DFT (78 atoms): 1 s on one shared H100.", "rev-vdW-DF2 relaxation of a slab in our DFT code, 4 runs (78 atoms): 56 to 103 s each on 16 vCPUs (AMD EPYC).", "rev-vdW-DF2 single point on a slab in our DFT code, with a search for lower electronic states, 3 runs (78 to 80 atoms): 77 to 387 s each on 16 vCPUs (AMD EPYC, Intel Xeon).", "a search for a fragment's poses with the learned potential PET-MAD (74 atoms): 228 s on 16 vCPUs (Intel Xeon).", "a search for a step's saddles with the learned potential PET-MAD, 2 runs (74 to 80 atoms): 439 to 1,272 s each on 16 vCPUs (AMD EPYC, Intel Xeon).", "a search for a fragment's poses among spectators with the learned potential PET-MAD (80 atoms): 199 s on 16 vCPUs (Intel Xeon).", "rev-vdW-DF2 search for a saddle and its ends in our DFT code, with the learned potential PET-MAD choosing the steps (80 atoms): 3,346 s on 16 vCPUs (Intel Xeon).", "r²SCAN+rVV10 single point on a slab in our DFT code, with a search for lower electronic states, 2 runs (78 to 80 atoms): 157 to 564 s each on 16 vCPUs (AMD EPYC, Intel Xeon).", "optB88-vdW single point on a slab in our DFT code, with a search for lower electronic states, 2 runs (78 to 80 atoms): 73 to 83 s each on 16 vCPUs (AMD EPYC).", "RPBE single point on a slab in our DFT code, with a search for lower electronic states, 2 runs (78 to 80 atoms): 51 to 66 s each on 16 vCPUs (AMD EPYC).", "rev-vdW-DF2 force constants of an adsorbate by finite differences in our DFT code (80 atoms): 395 s on 16 vCPUs (Intel Xeon)."]}